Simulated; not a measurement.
{"formula": "LaCu3Ti4O12", "space_group": "Im-3", "property": "relaxed structure and formation energy", "method": {"name": "r²SCAN+U (U = 3 eV on Cu and 1.4 eV on Ti)", "program": "dft", "known_error": "On oxides, oxysalts and halides of mono- and divalent Cu in our tests, each left out of the fit of its elements' energies, it missed measured formation enthalpies by 0.02 eV per atom on average. Its competing phases and elements may have used any of our builds. Put on one zero, their energies agreed within 0.13 meV per atom in nine of ten, but about one magnetic run in fifty ended in another state."}, "notes": ["A learned potential took the relaxation's first steps, and DFT finished it. No distortion of lower symmetry was looked for, except any that an order of spins or orbitals brings, so the crystal may be unstable against one.", "The hull is built from a list of measured and predicted phases of these elements, in the same method. Most of those were relaxed by a learned potential and then loosely by DFT, which in a few left the potential's cell as it was.", "The energies of the metals with a U, and of O₂, F₂ and Cl₂, each have a shift that is fitted to measured formation enthalpies.", "The states at the Fermi level are averaged over about 0.1 eV.", "The formation energy is relative to double hcp La, Cu's fitted energy, Ti's fitted energy and O₂'s fitted energy.", "Our list of phases has no other structure of this formula, so none was compared.", "r²SCAN+U can choose the wrong magnetic order, or give one to a crystal that really has none."], "caution": "Some of these results are doubtful; see the notes after them.", "structure": {"cell": {"a": 7.476}, "sites": [["La", "2a", 0, 0, 0], ["Cu", "6b", 0, 0.5, 0.5], ["Ti", "8c", 0.25, 0.25, 0.25], ["O", "24g", 0, 0.1809, 0.2987]], "relaxed_in": "r²SCAN+U (U = 3 eV on Cu and 1.4 eV on Ti)", "before_relaxation": {"source": "a calculated one from the Alexandria database", "space_group": "Im-3", "cell": {"a": 7.525}, "sites": [["La", "2a", 0, 0, 0], ["Cu", "6b", 0, 0.5, 0.5], ["Ti", "8c", 0.25, 0.25, 0.25], ["O", "24g", 0, 0.1794, 0.2989]]}}, "values": {"formation_energy_eV_per_atom": -2.672, "energy_above_hull_meV_per_atom": 28, "band_gap_eV": 0.0, "states_at_fermi_level_per_eV_per_atom": 0.3, "unenhanced_sommerfeld_coefficient_mJ_per_K2_per_mol_of_atoms": 0.71, "density_g_per_cm3": 5.67, "volume_Å3_per_atom": 10.45, "magnetic_order": "ferromagnetic", "kind_of_order_is_decided_in_this_method": false, "net_moment_μB_per_formula_unit": 2.0, "dimensions_of_bonding": 3, "is_polar": false, "nearest_neighbours_Å": {"Ti–O": 1.97, "Cu–O": 2.02, "La–O": 2.61}, "neighbours": {"La": "12 O at 2.61 Å [LaO₁₂ icosahedron]", "Cu": "8 O (4 at 2.02 and 4 at 2.82 Å) [CuO₄ square, angles 84 to 96°; 4 more O at 3.27 Å]", "Ti": "6 O at 1.97 Å [TiO₆ octahedron]", "O": "2 Ti at 1.97 Å, 2 Cu at 2.02 and 2.82 Å and 1 La at 2.61 Å"}, "shortest_distances_of_other_pairs_Å": {"La–Ti": 3.24, "Cu–Ti": 3.24, "La–Cu": 3.74, "Cu–Cu": 3.74, "Ti–Ti": 3.74}, "lowest_mixture_of_other_formulas": [{"formula": "La2Ti4O11", "space_group": "C2/c", "share_of_atoms": 0.425, "formation_energy_eV_per_atom": -3.538, "structure_is_by_analogy": true}, {"formula": "TiO2", "space_group": "I4_1/amd", "share_of_atoms": 0.3, "formation_energy_eV_per_atom": -3.301, "structure_is_from": "the Materials Project"}, {"formula": "CuO", "space_group": "C2/c", "share_of_atoms": 0.2, "formation_energy_eV_per_atom": -0.813, "structure_is_from": "the Materials Project"}, {"formula": "Cu2O", "space_group": "Pn-3m", "share_of_atoms": 0.075, "formation_energy_eV_per_atom": -0.575, "structure_is_from": "the Materials Project"}], "energy_above_that_mixture_meV_per_atom": 28}, "notes_on_the_results": {"notes": ["Through its 12 O, La shares faces with 8 Ti, edges with 6 Cu, and corners with 12 Cu. Through its 8 O, Cu shares edges with 2 La, 4 Cu and 8 Ti, and corners with 4 La. Through its 6 O, Ti shares faces with 2 La, edges with 6 Cu, and corners with 6 Ti (Ti–O–Ti 143°).", "The TiO₂ in the mixture lies 8 meV per atom below its usual form, which is in space group P4_2/mnm (COD 9001681).", "The magnetic order is undecided, since the lowest states are too close to rank with confidence.", "Occupations of the d shells' natural orbitals, out of 1 for each spin, with U = 3 eV on Cu and 1.4 eV on Ti: Cu, majority 1.00 × 3, 0.98 × 2 and minority 1.00 × 3, 0.98, 0.51; Ti, majority 0.29 × 2, 0.19, 0.17 × 2 and minority 0.29 × 2, 0.18, 0.16 × 2.", "The electrons with a U may settle in several states, and this is the lowest that a search found in this cell.", "Its Fermi level lies about 0.3 eV above a gap of about 1.3 eV, with 1 electron between them for every 20 atoms.", "The crystal comes out as a metal with its U, which suits insulators: a U favours moments, and an order of charges or orbitals that would open a gap can be missed."]}, "run_times": {"relaxation_and_ground_state": ["The learned potential PET-MAD, first guess at the structure, which DFT may not use (20 atoms): 14 s on 4 vCPUs (AMD EPYC).", "r²SCAN+U single point, 9 runs (20 atoms): from 9 s (5×5×5 k-mesh, light settings) to 23 s (128 k-points, spin-polarised, light settings) on 4 vCPUs (Intel Xeon), summing to 2.2 min.", "r²SCAN+U single point, 8 runs (spin-polarised): from 14 s (20 atoms, 5×5×5 k-mesh, light settings) to 2.8 min (80 atoms, 32 k-points, light settings) on 16 vCPUs (Intel Xeon), summing to 7.2 min.", "r²SCAN+U search for the lowest filling of the orbitals, 2 runs (20 atoms, 3×3×3 k-mesh, spin-polarised, light settings): 14 to 34 s each on 4 vCPUs (Intel Xeon).", "r²SCAN+U relaxation (20 atoms, 6×6×6 k-mesh, spin-polarised, 5 steps): 20 s on 16 vCPUs (Intel Xeon).", "r²SCAN+U single point with band energies, 2 runs (20 atoms, 8×8×8 k-mesh, spin-polarised): 11 s (bands at 2 k-points) and 24 s (bands at 64 k-points) on 16 vCPUs (Intel Xeon).", "Together these used 2.4 vCPU-hours."]}}